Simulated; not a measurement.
{"formula": "Mg5Te4S", "space_group": "P3m1", "property": "piezoelectric response", "method": {"name": "r²SCAN+rVV10, from the Berry phases and stresses of strained cells, the Born charges and the vibrations at Γ, at 0 K, with the response to a field in r²SCAN", "program": "dft", "known_error": "In our tests of r²SCAN on three crystals like wurtzite, d₃₃ was 2 to 20% from the measured one, and a soft crystal's coefficients, or those whose electrons' and atoms' parts largely cancel, can be much further off."}, "notes": ["The coefficients are the independent ones of one domain, in Voigt's notation, with x along a and y in the plane of a and b. e is for a held strain, and d for a free crystal. Both change sign in the inverted crystal.", "The values leave out spin–orbit coupling.", "The remaining notes are on the crystal's structure and ground state.", "The gap in r²SCAN+rVV10 is typically 20 to 30% too narrow, by our tests.", "With spin–orbit coupling a gap in r²SCAN+rVV10 is usually too narrow, so it needn't be nearer the real one than the gap without."], "caution": "Some of these results are doubtful; see the notes after them.", "structure": {"cell": {"a": 4.452, "c": 36.175}, "sites": [["Mg", "1a", 0, 0, 0], ["Mg", "1a", 0, 0, 0.1863], ["Mg", "1a", 0, 0, 0.3727], ["Mg", "1a", 0, 0, 0.5818], ["Mg", "1a", 0, 0, 0.791], ["Mg", "1b", "1/3", "2/3", 0.0814], ["Mg", "1b", "1/3", "2/3", 0.2677], ["Mg", "1b", "1/3", "2/3", 0.4772], ["Mg", "1b", "1/3", "2/3", 0.6864], ["Mg", "1b", "1/3", "2/3", 0.8956], ["Te", "1a", 0, 0, 0.1091], ["Te", "1a", 0, 0, 0.2955], ["Te", "1a", 0, 0, 0.5046], ["Te", "1a", 0, 0, 0.7137], ["Te", "1a", 0, 0, 0.9228], ["Te", "1b", "1/3", "2/3", 0.4], ["Te", "1b", "1/3", "2/3", 0.6092], ["Te", "1b", "1/3", "2/3", 0.8183], ["S", "1b", "1/3", "2/3", 0.0144], ["S", "1b", "1/3", "2/3", 0.2007]], "relaxed_in": "r²SCAN+rVV10", "starting_structure": "a calculated one from the Alexandria database"}, "values": {"largest_longitudinal_e_C_per_m2": 0.41, "largest_longitudinal_d_pC_per_N": 10.3, "largest_shear_d_pC_per_N": 15.3, "size_of_hydrostatic_d_pC_per_N": 0.9, "largest_longitudinal_g_mV_m_per_N": 138, "largest_thickness_coupling_k2_percent": 3.5, "largest_shear_thickness_coupling_k2_percent": 5.2, "largest_clamped_film_e31f_C_per_m2": 0.32, "largest_harvesting_figure_GPa": 1.4, "e_C_per_m2": {"e15": 0.12, "e22": -0.07, "e31": 0.14, "e33": -0.41}, "d_pC_per_N": {"d15": 10.5, "d22": -2.9, "d31": 4.7, "d33": -10.3}, "elastic_constants_GPa": {"C11": 59.8, "C12": 33.1, "C13": 29.1, "C33": 66.3, "C44": 11.5, "C14": -0.5}}, "ground_state": {"method": "r²SCAN+rVV10", "program": "dft", "energy_above_hull_meV_per_atom": 50, "magnetic_order": "none"}, "notes_on_the_results": {"notes": ["The longitudinal e is largest in size along c, at −0.41 C/m². Of that, +0.41 comes from the electrons with the atoms held, and −0.82 from the atoms' shifts, to which the vibration at 241 cm⁻¹ (85% Mg and 11% Te, by kinetic energy) gives −0.63.", "A plate's most nearly longitudinal thickness vibration has a coupling k² of up to 3.5%, with the plate's normal along c. Along it, the static permittivity with the cell held is 7.8, and the stiffness against stretching is 66 GPa. A shear thickness vibration's k² is up to 5.2%, with the normal along (x, y, z) = (0.00, −0.57, 0.82). Its motion is along (x, y, z) = (0.00, 0.87, 0.49), with an e of 0.24 C/m² in size and a stiffness at zero field of 15.8 GPa. The static permittivity along that normal is 7.6.", "In a film that its substrate holds in the plane, the transverse coefficient e₃₁,f, which is the charge on its faces for a stretch in the plane, is up to 0.32 C/m² in size, with the film's normal along (x, y, z) = (0.00, 0.05, 1.00). With that normal, e₃₁,f is +0.32 C/m² for a stretch along (x, y, z) = (1.00, 0.00, 0.00), against +0.31 for one across that. Of the +0.32, −0.40 comes from the electrons with the atoms held, and +0.72 from the atoms' shifts, to which the vibration at 241 cm⁻¹ (85% Mg and 11% Te, by kinetic energy) gives +0.56. The harvesting figure e₃₁,f²/ε is up to 1.4 GPa, with the normal along (x, y, z) = (0.00, 0.05, 1.00), where the film's relative permittivity is 8.1.", "In size, the largest longitudinal d is 10.3 pC/N, along c. The largest voltage coefficient g of a plate with electrodes on its faces, which is d over the free crystal's permittivity, both along its normal, is 138 mV m/N, along c. The largest shear coefficient of any cut is 15.3 pC/N in size, with the field along (x, y, z) = (0.00, −0.54, 0.84), and the shear in a plane that contains the field. The hydrostatic coefficient, which is the polarisation that an equal pressure on all sides gives, is 0.9 pC/N in size. For a field along the polar axis, in whichever sense gives the larger result, the least of the three principal strain coefficients is −4.7 pC/N.", "The lowest vibration at Γ, at 16 cm⁻¹, is too near zero to tell whether the crystal would distort."]}, "run_times": {"this_property": ["r²SCAN+rVV10 finite-difference Γ-point phonons with their ground state (20 atoms, 36 k-points): 3.6 min on 16 vCPUs (AMD EPYC).", "r²SCAN DFPT permittivity and Born charges with their ground state (20 atoms, 36 k-points, further k-points of its own for the field's response): 85 s on 16 vCPUs (AMD EPYC).", "r²SCAN+rVV10 single point with Berry-phase polarisation (20 atoms, 36 k-points): 27 s on 4 vCPUs (AMD EPYC).", "r²SCAN+rVV10 single point with Berry-phase polarisation, 4 runs (20 atoms, 36 k-points): 14 to 19 s each on 16 vCPUs (AMD EPYC), summing to 66 s.", "Together these used 99 vCPU-minutes."]}}